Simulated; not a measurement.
{"formula": "NaH", "space_group": "Fm-3m", "property": "an error bar on a formation energy", "method": {"name": "BEEF-vdW's ensemble, starting from the crystal as relaxed in r²SCAN", "program": "VASP 6.6.1", "settings": {"compare": "elements"}, "run_in": "BEEF-vdW", "as_run": ["Energies in BEEF-vdW, by VASP. Each spread is one standard deviation over its ensemble of functionals, with the structures and densities held.", "The crystal was relaxed again in BEEF-vdW, and its volume grew by 3.4%."], "by_quantity": ["formation energy: BEEF-vdW, with its ensemble's spread"], "in_general": "The crystal, its elements and competing phases are relaxed in BEEF-vdW, a trained functional with an ensemble of variants (Wellendorff et al., 2012). Of our 124 nonmagnetic compounds, 65% had a measured enthalpy within one spread. BEEF-vdW's formation enthalpies were 0.18 eV per atom too shallow for insulators, 0.12 for carbides, nitrides and borides, and about right for intermetallics. The spread misses errors that all variants share, as in NiO. VASP gives the energies, their parts, forces and stresses, and ASE makes the ensemble's members from the parts. Our own scripts step the structures to their minima, take differences between phases, and work out the members' spread and shares."}, "notes": ["Energies in BEEF-vdW, by VASP. Each spread is one standard deviation over its ensemble of functionals, with the structures and densities held.", "It wasn't set against any competing phase."], "structure": {"cell": {"a": 4.794}, "sites": [["Na", "4a", 0, 0, 0], ["H", "4b", 0.5, 0.5, 0.5]], "relaxed_in": "r²SCAN", "starting_structure": "a measured one from the Crystallography Open Database"}, "values": {"formation_energy_in_BEEF-vdW_in_eV_per_atom": -0.234, "spread_of_the_formation_energy_over_BEEF-vdW's_ensemble_in_eV_per_atom": 0.129}, "notes_on_the_results": {"notes": ["The crystal was relaxed again in BEEF-vdW, and its volume grew by 3.4%.", "Formation energy: −0.234 eV per atom, with a spread of 0.129, from bcc Na (space group Im-3m) and H₂ molecules."], "on_the_method": {"uncertainty_of_the_calculation": {"formation energy": "0.13 eV per atom"}}}, "run_times": {"this_calculation": ["VASP, BEEF-vdW single point (2 atoms, 6×6×6 k-mesh, light settings): 5 s on 16 vCPUs (Intel Xeon).", "The learned potential PET-OMat, finite-difference Hessian to precondition DFT's relaxation, 3 runs (2 atoms): 8 to 10 s each on 4 vCPUs (AMD EPYC), summing to 27 s.", "VASP, BEEF-vdW relaxation, 3 runs (2 atoms, 3 steps): from 14 s (9×9×9 k-mesh) to 18 s (6×6×6 k-mesh) on 16 vCPUs (Intel Xeon), summing to 49 s.", "VASP, BEEF-vdW single point with its error ensemble, 3 runs: from 9 s (1 atom, 15×15×15 k-mesh) to 2.4 min (2 atoms, 1 k-point) on 16 vCPUs, summing to 2.8 min.", "Together these used 61 vCPU-minutes."]}}